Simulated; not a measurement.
{"material": "amorphous SiO₂/largely crystalline HfO₂ with an oxide layer of 50% Al and 50% Sn", "family": "dipole layers between amorphous silica and largely crystalline hafnia", "design": {"dopant": "Al", "codopant": "Sn", "share": 50}, "added_cations_1e14_per_cm2": {"Al": 3.63, "Sn": 3.63}, "method": "Learned potentials made this structure. NEP89 quenched the two films, and PET-MAD relaxed them, and then, with every mass set to 25 u, melted the middle of the stack at 5000 K, held it at 3200 K for 4.5 ps, cooled it to 1400 K in 9 ps and then to 100 K, and relaxed it. r²SCAN at 500 eV (PAW, Γ point, dipole correction) then relaxed it for up to 12 steps, towards 0.12 eV/Å. Atoms tagged 0 stayed where the potentials put them, and those tagged 2 moved as one body. The undoped stacks' and crystalline oxides' values were calculated beforehand in the DFT code, with the same PAW files. A threshold shift is the vacuum step of a blank, which is the same stack with a layer of HfO₂, less this stack's.", "check_against_measurements": "This method missed its check: for six elements, differences between mean shifts were 0.32 V off, where 0.25 was allowed and predicting no change gives 0.44. That supports a large change's direction, and not its size. The other quantities are unchecked. Measured with Al alone, in other stacks: +40 mV for each 10¹⁴/cm² (Suarez-Segovia et al., IEEE Electron Device Letters), and +0.12 V for 0.56 nm of its oxide (Zheng et al., IEEE Transactions on Electron Devices, 2022). No measured shift was compared for Sn.", "limits": "There is no silicon channel, gate metal or fixed charge, and the layer was put at the interface by hand. The potentials have no explicit long-range electrostatics. PET-MAD's energies favour large dipoles more than r²SCAN's do, so it probably exaggerates differences between layers. The slab's free faces can set its gap. The melt's height is fixed by an assumed volume for each oxide, which the added thickness mostly repeats.", "note": "This is one small glass. Its step scatters from glass to glass by 0.6 to 1.2 V, depending on the layer, so only the mean of many is a prediction. A state's shares are as the DFT code divides it among the atoms, and another division would give other shares.", "zero_of_the_shifts": "The blank only adds HfO₂ to HfO₂, which should shift nothing, yet its vacuum step lies 0.26 ± 0.05 V from that of the stack with no layer, for an unknown cause. So the zero of these shifts is unsure by about that much, and those from the blank were mostly more negative than the measured ones.", "threshold_shift_of_all_cells_V": {"mean": 0.034, "standard_error": 0.079, "cells": 118, "mean_from_the_stack_with_no_layer": 0.298}, "r2SCAN": {"vacuum_step_hafnia_less_silica_eV": -1.011, "slab_gap_eV": 0.875, "highest_filled_state_shares": {"Si": 0.06, "O": 0.93, "Hf": 0.0, "Al": 0.0, "Sn": 0.01}, "lowest_empty_state_shares": {"Si": 0.02, "O": 0.54, "Hf": 0.01, "Al": 0.02, "Sn": 0.41}, "threshold_shift_V": -0.149, "largest_force_left_eV_per_angstrom": 0.936, "dopants": {"Al": {"effective_coordination_number": 4.24, "oxygen_bond_angstrom": 1.792, "share_of_its_oxygens_on_Si": 0.25, "share_of_its_oxygens_on_Hf": 0.5}, "Sn": {"effective_coordination_number": 4.38, "oxygen_bond_angstrom": 2.002, "share_of_its_oxygens_on_Si": 0.13, "share_of_its_oxygens_on_Hf": 0.53}}, "Si_O_Si_bridges": 44, "oxygens_on_one_Si": 8, "O_O_bonds": 0}, "structure_from_the_learned_potentials": {"cell_angstrom": [10.5, 10.5, 29.0], "elements": "Si Si O O Si O Si O Si Si O O O O O O Si O O Si O O Si O O O O O Si O O O O Si O O Si Si O O Si O Si Si O O Si Si O O O O O O Si O O O O O O O Si O O Si O Si Si O O Si O O O O O O Hf O Hf O O O Hf O O O O O O O Hf O O Hf O O O Hf O Hf Hf Hf Hf O Hf O Hf Hf O Hf O O O O O Hf O O Hf Hf O O Hf Hf O O O O O O O O O Hf Hf O O O Hf O Hf Hf Al O Sn O O O O Al Al O O Sn O O Sn Sn O O O Al O O", "tags": "0101000011100001110111100100111111100110000111000101011000111001111011102221111221112111112212221111212212212112212121122121211112111222112111121111111111111111111111", "positions_angstrom": [[4.026, 0.804, 6.017], [8.008, 3.739, 11.854], [7.85, 9.579, 5.17], [7.638, 6.605, 9.851], [6.425, 9.243, 5.928], [7.815, 1.216, 8.384], [9.622, 6.257, 5.846], [5.628, 2.714, 8.664], [4.767, 7.821, 10.708], [2.709, 2.524, 10.407], [1.265, 5.449, 11.515], [0.784, 2.546, 5.326], [5.471, 4.987, 5.377], [0.204, 5.222, 5.145], [9.85, 6.064, 7.464], [5.32, 7.654, 9.176], [6.818, 1.952, 9.501], [1.424, 7.973, 11.046], [6.724, 6.075, 7.438], [6.337, 6.418, 8.933], [10.352, 4.377, 9.577], [3.587, 3.841, 10.11], [0.397, 4.145, 11.095], [9.876, 7.841, 5.499], [8.093, 5.905, 5.336], [4.398, 9.373, 10.928], [2.8, 4.302, 5.265], [1.184, 4.244, 7.338], [7.418, 6.764, 11.461], [5.097, 0.449, 12.952], [1.697, 6.144, 9.013], [2.216, 2.078, 8.948], [7.354, 2.867, 13.052], [4.702, 4.012, 8.953], [5.637, 5.129, 9.586], [3.598, 0.368, 7.55], [8.024, 10.09, 8.294], [1.979, 6.563, 10.56], [5.95, 7.39, 11.746], [4.524, 2.376, 5.86], [1.084, 0.961, 5.629], [5.212, 10.276, 5.544], [9.383, 9.387, 5.74], [9.265, 8.617, 10.526], [9.63, 3.773, 12.024], [3.623, 1.411, 11.082], [1.238, 4.073, 5.726], [2.177, 0.593, 8.339], [4.113, 4.438, 7.517], [6.111, 0.866, 10.486], [6.049, 7.687, 5.53], [10.047, 7.616, 9.588], [2.629, 0.649, 5.148], [8.085, 9.449, 9.756], [3.253, 8.532, 15.668], [6.734, 9.429, 7.53], [9.28, 9.691, 7.346], [1.032, 0.646, 7.216], [7.624, 3.036, 10.428], [1.406, 2.874, 11.294], [1.947, 10.058, 12.411], [10.432, 10.447, 5.047], [4.257, 4.004, 5.96], [6.25, 7.171, 15.466], [7.529, 5.28, 12.085], [1.312, 9.572, 11.032], [10.2, 9.843, 11.104], [0.467, 5.274, 8.358], [4.833, 0.377, 11.383], [8.548, 7.873, 11.848], [1.891, 10.102, 9.586], [6.55, 6.152, 5.843], [5.497, 9.812, 23.141], [7.963, 8.393, 21.798], [2.948, 9.936, 23.254], [9.03, 6.437, 15.215], [3.705, 6.526, 19.256], [0.322, 1.189, 21.355], [2.112, 6.307, 17.899], [10.471, 9.964, 23.297], [9.799, 1.389, 22.944], [7.354, 4.168, 15.792], [0.152, 8.265, 21.209], [0.731, 7.996, 17.71], [9.566, 4.727, 22.811], [7.533, 9.799, 15.455], [7.535, 1.507, 17.502], [1.47, 6.493, 15.871], [1.853, 1.351, 17.555], [10.471, 4.526, 21.069], [3.059, 6.594, 23.182], [7.987, 4.541, 21.627], [3.099, 1.217, 19.21], [0.563, 3.052, 23.091], [8.432, 6.419, 23.272], [6.719, 9.998, 21.571], [1.972, 4.117, 14.349], [1.8, 2.783, 19.617], [5.407, 5.106, 21.028], [10.361, 7.709, 15.726], [5.527, 1.337, 21.335], [4.899, 8.255, 18.823], [4.202, 8.276, 22.692], [1.892, 3.048, 21.565], [6.382, 1.849, 19.28], [2.715, 8.303, 21.278], [1.604, 9.999, 21.648], [5.156, 1.951, 15.304], [4.254, 1.089, 22.945], [8.066, 9.977, 17.609], [0.963, 6.482, 19.632], [9.624, 8.068, 22.849], [0.372, 6.479, 23.153], [6.128, 6.515, 18.305], [2.793, 4.841, 21.337], [7.095, 10.392, 19.574], [5.78, 1.78, 23.953], [4.981, 4.936, 18.806], [3.919, 5.194, 16.976], [8.65, 2.999, 23.653], [6.928, 6.368, 21.754], [8.711, 4.271, 19.724], [8.038, 0.909, 22.223], [9.746, 2.797, 18.715], [4.322, 4.976, 22.846], [7.575, 6.253, 16.571], [6.81, 3.89, 18.607], [4.407, 10.25, 19.053], [3.479, 8.094, 17.226], [3.478, 3.053, 23.015], [1.738, 10.152, 19.59], [8.696, 7.817, 17.408], [7.648, 2.613, 20.518], [5.551, 6.805, 23.129], [2.732, 1.185, 21.423], [1.686, 6.503, 21.584], [3.263, 5.444, 15.076], [5.46, 8.254, 20.909], [6.01, 4.332, 23.633], [1.505, 4.514, 17.716], [0.819, 10.041, 17.758], [3.464, 7.386, 14.572], [9.796, 7.634, 19.265], [6.84, 2.846, 22.713], [4.266, 0.741, 14.45], [9.815, 10.307, 16.568], [1.092, 2.475, 14.683], [6.199, 9.049, 17.47], [3.558, 6.758, 10.875], [4.526, 2.735, 19.049], [9.644, 9.639, 18.998], [0.919, 2.934, 18.041], [6.087, 8.86, 15.704], [8.92, 5.058, 17.78], [4.477, 9.635, 15.314], [8.608, 3.159, 17.008], [2.516, 1.049, 14.485], [1.823, 9.34, 15.617], [6.089, 3.4, 14.454], [8.642, 10.223, 13.644], [10.458, 2.797, 16.292], [4.799, 4.755, 14.061], [10.485, 1.041, 13.951], [1.214, 10.18, 14.003], [8.406, 6.416, 20.086], [10.32, 8.95, 14.122]]}, "structure_after_r2SCAN": {"cell_angstrom": [10.5, 10.5, 29.0], "elements": "Si Si O O Si O Si O Si Si O O O O O O Si O O Si O O Si O O O O O Si O O O O Si O O Si Si O O Si O Si Si O O Si Si O O O O O O Si O O O O O O O Si O O Si O Si Si O O Si O O O O O O Hf O Hf O O O Hf O O O O O O O Hf O O Hf O O O Hf O Hf Hf Hf Hf O Hf O Hf Hf O Hf O O O O O Hf O O Hf Hf O O Hf Hf O O O O O O O O O Hf Hf O O O Hf O Hf Hf Al O Sn O O O O Al Al O O Sn O O Sn Sn O O O Al O O", "tags": "0101000011100001110111100100111111100110000111000101011000111001111011102221111221112111112212221111212212212112212121122121211112111222112111121111111111111111111111", "positions_angstrom": [[4.026, 0.804, 6.017], [8.117, 3.697, 11.797], [7.85, 9.579, 5.17], [7.697, 6.642, 9.908], [6.425, 9.243, 5.928], [7.815, 1.216, 8.384], [9.622, 6.257, 5.846], [5.628, 2.714, 8.664], [4.819, 7.822, 10.712], [2.772, 2.528, 10.407], [1.342, 5.453, 11.501], [0.784, 2.546, 5.326], [5.471, 4.987, 5.377], [0.204, 5.222, 5.145], [9.85, 6.064, 7.464], [5.426, 7.686, 9.203], [6.853, 1.99, 9.468], [1.57, 7.97, 11.211], [6.724, 6.075, 7.438], [6.403, 6.426, 8.944], [10.403, 4.366, 9.595], [3.605, 3.861, 10.086], [0.487, 4.151, 11.094], [9.876, 7.841, 5.499], [8.093, 5.905, 5.336], [4.509, 9.382, 10.97], [2.8, 4.302, 5.265], [1.184, 4.244, 7.338], [7.428, 6.721, 11.525], [5.274, 0.596, 12.879], [1.682, 6.172, 9.008], [2.184, 2.052, 9.0], [7.532, 2.714, 12.931], [4.734, 4.035, 8.942], [5.698, 5.134, 9.585], [3.598, 0.368, 7.55], [8.024, 10.09, 8.294], [2.014, 6.595, 10.542], [5.968, 7.346, 11.78], [4.524, 2.376, 5.86], [1.084, 0.961, 5.629], [5.212, 10.276, 5.544], [9.383, 9.387, 5.74], [9.231, 8.543, 10.461], [9.734, 3.755, 12.028], [3.721, 1.416, 11.007], [1.238, 4.073, 5.726], [2.177, 0.593, 8.339], [4.113, 4.438, 7.517], [6.21, 0.874, 10.446], [6.049, 7.687, 5.53], [10.217, 7.736, 9.61], [2.629, 0.649, 5.148], [8.096, 9.45, 9.763], [3.699, 8.422, 15.409], [6.734, 9.429, 7.53], [9.28, 9.691, 7.346], [1.032, 0.646, 7.216], [7.708, 3.078, 10.348], [1.487, 2.864, 11.355], [2.017, 10.228, 12.19], [10.432, 10.447, 5.047], [4.257, 4.004, 5.96], [6.74, 7.14, 15.037], [7.623, 5.231, 12.089], [1.314, 9.51, 10.972], [10.117, 9.76, 11.294], [0.467, 5.274, 8.358], [4.936, 0.409, 11.338], [8.546, 7.914, 11.896], [1.788, 10.029, 9.51], [6.55, 6.152, 5.843], [5.937, 9.668, 22.82], [8.403, 8.248, 21.477], [3.388, 9.791, 22.933], [9.432, 6.408, 14.936], [4.179, 6.416, 18.946], [0.76, 1.033, 21.029], [2.557, 6.179, 17.647], [10.91, 9.819, 22.976], [10.239, 1.244, 22.623], [7.694, 4.13, 15.509], [0.595, 8.136, 20.887], [1.181, 7.87, 17.476], [10.006, 4.582, 22.49], [7.857, 9.825, 14.59], [7.98, 1.344, 17.135], [1.9, 6.371, 15.634], [2.211, 1.232, 17.252], [10.902, 4.358, 20.738], [3.499, 6.449, 22.861], [8.427, 4.396, 21.306], [3.527, 1.112, 18.887], [1.003, 2.908, 22.77], [8.872, 6.274, 22.951], [7.159, 9.853, 21.25], [2.276, 4.018, 14.044], [2.232, 2.659, 19.289], [5.859, 4.96, 20.681], [10.794, 7.578, 15.546], [5.967, 1.192, 21.014], [5.396, 8.171, 18.461], [4.642, 8.131, 22.371], [2.332, 2.904, 21.244], [6.774, 1.689, 18.943], [3.155, 8.158, 20.957], [2.044, 9.854, 21.327], [5.397, 1.932, 15.322], [4.694, 0.944, 22.624], [8.516, 9.849, 17.361], [1.371, 6.316, 19.332], [10.064, 7.923, 22.528], [0.812, 6.334, 22.832], [6.565, 6.433, 17.957], [3.232, 4.696, 21.016], [7.546, 10.21, 19.227], [6.22, 1.635, 23.632], [5.424, 4.807, 18.496], [4.362, 5.088, 16.642], [9.09, 2.854, 23.332], [7.368, 6.223, 21.434], [9.175, 4.134, 19.428], [8.478, 0.764, 21.902], [10.165, 2.675, 18.367], [4.762, 4.832, 22.525], [7.952, 6.194, 16.271], [7.238, 3.707, 18.21], [4.949, 10.239, 18.625], [3.934, 7.985, 16.953], [3.918, 2.908, 22.694], [2.248, 9.98, 19.242], [9.091, 7.699, 17.194], [8.068, 2.463, 20.147], [5.991, 6.66, 22.808], [3.172, 1.04, 21.102], [2.126, 6.358, 21.263], [3.585, 5.337, 14.789], [5.88, 8.156, 20.553], [6.45, 4.187, 23.312], [1.951, 4.381, 17.398], [1.233, 9.919, 17.505], [3.87, 7.29, 14.302], [10.23, 7.508, 19.014], [7.279, 2.701, 22.392], [4.518, 0.757, 14.413], [10.18, 9.92, 16.169], [1.291, 2.427, 14.265], [6.698, 9.0, 16.972], [3.61, 6.763, 10.77], [4.949, 2.652, 18.771], [10.096, 9.558, 18.702], [1.33, 2.82, 17.721], [6.514, 8.82, 15.206], [9.323, 4.977, 17.477], [4.856, 9.575, 15.044], [8.938, 3.096, 16.735], [2.75, 1.035, 14.344], [2.267, 9.233, 15.407], [6.32, 3.305, 14.339], [9.354, 9.76, 13.3], [10.755, 2.721, 15.917], [5.056, 4.588, 13.702], [10.695, 0.811, 13.797], [1.647, 10.108, 13.889], [8.857, 6.272, 19.795], [10.909, 8.695, 13.834]]}, "run_times": ["melt and quench of 2 cells with the learned potential PET-MAD, 64 runs (166 atoms): 2,218 to 4,771 s each on 4 vCPUs (AMD EPYC, Intel Xeon).", "r²SCAN relaxation, 128 runs (166 atoms): 93 to 1,556 s each on 16 vCPUs (AMD EPYC, Intel Xeon).", "HSE06 single point, 4 runs (166 atoms): 420 to 564 s each on 16 vCPUs (AMD EPYC)."]}